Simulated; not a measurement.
{"formula": "CrRu6Ga5", "space_group": "Immm", "property": "relaxed structure and formation energy", "method": {"name": "r²SCAN", "program": "dft", "known_error": "On magnetic metals in our tests, it missed measured formation enthalpies by 0.08 eV per atom and volumes by 2% on average. Its competing phases and elements may have used any of our builds. Put on one zero, their energies agreed within 0.13 meV per atom in nine of ten, but about one magnetic run in fifty ended in another state."}, "notes": ["A learned potential took the relaxation's first steps, and DFT finished it. No distortion of lower symmetry was looked for, except any that an order of spins or orbitals brings, so the crystal may be unstable against one.", "The hull is built from a list of measured and predicted phases of these elements, in the same method. Most of those were relaxed by a learned potential and then loosely by DFT, which in a few left the potential's cell as it was.", "In our tests the cohesive energies of 22 transition metals missed by 0.4 eV per atom on average, and a compound carries its elements' errors in proportion.", "The states at the Fermi level are averaged over about 0.1 eV.", "A label such as Ru1 counts that element's sites, in the structure's order.", "Our list of phases has no other structure of this formula, so none was compared.", "r²SCAN puts the magnetic metals Cr, Fe and Co too low in energy beside many of their compounds, so one that has been made can seem unstable, most of all where that element is among its competing phases. In our tests, the formation energies of CoSb, Co₂P, Zr₂Co, HfCo₂, FeGe, FeSi and Cr₃Si lay about 0.1 to 0.2 eV per atom above measured ones, but those of Pt's alloys with Cr or Fe (CrPt₃, FePt, FePt₃ and Fe₃Pt) lay about as far below.", "r²SCAN can give a metal moments that are too large, or that the real one lacks, and can choose the wrong order."], "values": {"formation_energy_eV_per_atom": -0.301, "energy_above_hull_meV_per_atom": 0, "cohesive_energy_eV_per_atom": 4.92, "band_gap_eV": 0.0, "states_at_fermi_level_per_eV_per_atom": 0.74, "unenhanced_sommerfeld_coefficient_mJ_per_K2_per_mol_of_atoms": 1.74, "density_g_per_cm3": 10.34, "volume_Å3_per_atom": 13.48, "magnetic_order": "ferromagnetic", "kind_of_order_is_decided_in_this_method": true, "net_moment_μB_per_formula_unit": 0.95, "dimensions_of_bonding": 3, "is_polar": false, "nearest_neighbours_Å": {"Ru–Ga": 2.54, "Cr–Ru": 2.62}, "neighbours": {"Cr": "8 Ru at 2.62 Å and 6 Ga (4 at 2.93 and 2 at 3.00 Å)", "Ru1": "6 Ga (2 at 2.54, 2 at 2.57 and 2 at 2.59 Å), 2 Cr at 2.62 Å and 6 Ru (1 at 2.91, 4 at 3.01 and 1 at 3.08 Å)", "Ru2": "7 Ga at 2.57 to 2.65 Å, 1 Cr at 2.62 Å and 6 Ru at 2.96 to 3.04 Å", "Ga1": "8 Ru (4 at 2.57 and 4 at 2.60 Å), 2 Cr at 3.00 Å and 4 Ga at 3.02 Å", "Ga2": "8 Ru (2 at 2.57 and 6 at 2.59 Å) and 6 Ga (2 at 3.00, 2 at 3.02 and 2 at 3.05 Å)", "Ga3": "8 Ru (2 at 2.54, 4 at 2.61 and 2 at 2.65 Å), 2 Cr at 2.93 Å and 4 Ga (2 at 3.00 and 2 at 3.05 Å)"}, "lowest_mixture_of_other_formulas": [{"formula": "CrRu4Ga3", "space_group": "I4/mmm", "share_of_atoms": 0.667, "formation_energy_eV_per_atom": -0.276, "structure_is_from": "Alexandria"}, {"formula": "RuGa2", "space_group": "Fddd", "share_of_atoms": 0.25, "formation_energy_eV_per_atom": -0.439, "structure_is_from": "the Materials Project"}, {"formula": "Ru", "share_of_atoms": 0.083}], "energy_above_that_mixture_meV_per_atom": -7}, "structure": {"cell": {"a": 4.246, "b": 5.993, "c": 12.712}, "sites": [["Cr", "2a", 0, 0, 0], ["Ru", "4h", 0, 0.2427, 0.5], ["Ru", "8l", 0, 0.2533, 0.1683], ["Ga", "2d", 0.5, 0, 0.5], ["Ga", "4i", 0, 0, 0.3315], ["Ga", "4j", 0.5, 0, 0.159]], "relaxed_in": "r²SCAN", "before_relaxation": {"source": "a guess, made by putting other elements into another crystal's structure, and relaxing or resizing it with learned potentials", "space_group": "Immm", "cell": {"a": 4.241, "b": 6.003, "c": 12.723}, "sites": [["Cr", "2a", 0, 0, 0], ["Ru", "4h", 0, 0.2435, 0.5], ["Ru", "8l", 0, 0.2531, 0.1679], ["Ga", "2d", 0.5, 0, 0.5], ["Ga", "4i", 0, 0, 0.3314], ["Ga", "4j", 0.5, 0, 0.1599]]}}, "notes_on_the_results": {"notes": ["The formation energy is relative to antiferromagnetic bcc Cr, hcp Ru and α-Ga.", "The relaxed crystal is itself among the listed phases, one built by analogy with a form of VRu₆Ga₅."]}, "run_times": {"relaxation_and_ground_state": ["The learned potential PET-OMat, first guess at the structure, which DFT may not use (12 atoms): 7 s on 4 vCPUs (Intel Xeon).", "r²SCAN single point, 4 runs (12 atoms): from 11 s (243 k-points, light settings) to 25 s (243 k-points, spin-polarised, light settings) on 4 vCPUs (AMD EPYC), summing to 63 s.", "r²SCAN single point, 14 runs (spin-polarised): from 10 s (12 atoms, 320 k-points, light settings) to 2.3 min (48 atoms, 144 k-points) on 16 vCPUs (AMD EPYC), summing to 7.3 min.", "r²SCAN relaxation, 3 runs (spin-polarised): from 21 s (12 atoms, 240 k-points, 5 steps) to 1.9 min (48 atoms, 100 k-points, 4 steps) on 16 vCPUs (AMD EPYC), summing to 3.0 min.", "r²SCAN single point with band energies (12 atoms, 576 k-points, bands at 210 k-points, spin-polarised): 34 s on 16 vCPUs (AMD EPYC).", "Together these used 3.0 vCPU-hours."]}}